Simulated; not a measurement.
{"formula": "RbScSn2F8", "space_group": "P-1", "property": "band gap", "method": {"name": "HSE06, without phonons or spin–orbit coupling, but for the values that name the coupling", "program": "dft"}, "notes": ["The change that spin–orbit coupling makes to the gap is from HSE06 made self-consistent with it.", "Coordinates of k are in the reciprocal axes of the conventional cell."], "caution": "The crystal's structure or ground state is in some doubt; see the notes after the results.", "structure": {"cell": {"a": 5.5, "b": 5.159, "c": 7.46, "alpha": 85.3, "beta": 93.13, "gamma": 85.4}, "sites": [["Rb", "1a", 0, 0, 0], ["Sc", "1b", 0, 0, 0.5], ["Sn", "2i", 0.4661, 0.4936, 0.269], ["F", "2i", 0.0792, 0.7084, 0.3464], ["F", "2i", 0.2537, 0.849, 0.701], ["F", "2i", 0.2618, 0.1827, 0.3688], ["F", "2i", 0.2887, 0.4179, 0.0335]], "relaxed_in": "r²SCAN", "starting_structure": "a calculated one from the Alexandria database"}, "values": {"band_gap_eV": 4.08, "gap_type": "indirect", "valence_top_at": "zone-boundary point k = (0.5, 0.5, 0)", "conduction_bottom_at": "Γ", "least_direct_gap_eV": 4.43, "least_direct_gap_at": "zone-boundary point k = (0.5, 0.5, 0)", "band_gap_with_spin_orbit_eV": 4.07, "least_direct_gap_with_spin_orbit_eV": 4.4}, "ground_state": {"method": "r²SCAN", "program": "dft", "energy_above_hull_meV_per_atom": 47, "band_gap_eV": 3.42, "band_gap_with_spin_orbit_eV": 3.4, "magnetic_order": "none"}, "notes_on_the_results": {"notes": ["The remaining notes are on the crystal's structure and ground state.", "The crystal's relaxation moved far from the starting structure."], "on_the_method": {"known_error": "In our tests on ten ionic halides to which it gave 4 to 6 eV, HSE06 was 1.1 to 2.6 eV narrower than the measured band gap."}}, "run_times": {"this_property": ["HSE06 single point with band energies, 2 runs (12 atoms): 9 s (18 k-points, bands at 1 k-point) and 21 s (24 k-points, bands at 3 k-points) on 16 vCPUs (Intel Xeon).", "HSE06+SOC single point with band energies (12 atoms, 18 k-points, bands at 1 k-point): 63 s on 16 vCPUs (Intel Xeon).", "Together these used 25 vCPU-minutes."]}}